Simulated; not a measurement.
{"formula": "Zr4N3", "space_group": "C2/m", "property": "Bader charges", "method": {"name": "r²SCAN, with Bader's analysis of the density", "program": "our DFT code", "known_error": "In our tests on over 100 crystals, our DFT code's and VASP's mean charges of an element differed by 0.01 e in the median, and by about 0.3 e at most, in perchlorates, where our DFT code's match a calculation with all the electrons."}, "notes": ["Sites are numbered by element in the order of the structure's list, and are given only where an element's atoms differ by 0.05 e or more.", "A Bader charge is not an oxidation state: in a salt it's usually smaller, and in an alloy it also counts how the atoms share the space.", "Our own script averages the atoms' charges, and gives any maximum of the density on a bond between two like atoms of a non-metal or metalloid to those atoms.", "Electrons between the atoms, as in an electride, count as an atom's unless the density has a maximum there."], "caution": "The crystal's structure or ground state is in some doubt; see the notes after the results.", "structure": {"cell": {"a": 12.059, "b": 3.227, "c": 5.628, "beta": 117.57}, "sites": [["Zr", "4i", 0.1278, 0, 0.4529], ["Zr", "4i", 0.3722, 0, 0.0297], ["N", "2a", 0, 0, 0], ["N", "4i", 0.2598, 0, 0.258]], "relaxed_in": "r²SCAN", "starting_structure": "a calculated one from the Alexandria database"}, "values": {"mean_charges_e": {"Zr": 1.43, "N": -1.91}, "charges_of_unlike_sites_e": {"Zr1": 1.28, "Zr2": 1.59}, "mean_basin_volumes_Å3": {"Zr": 15.1, "N": 12.2}}, "ground_state": {"method": "r²SCAN", "program": "our DFT code", "energy_above_hull_meV_per_atom": 45, "magnetic_order": "none"}, "notes_on_the_results": {"notes": ["The remaining notes are on the crystal's structure and ground state.", "Another structure of this formula, one from OQMD in space group C2/m too but with its atoms arranged differently, lies 43 meV per atom below the crystal."]}, "run_times": {"this_property": ["Our DFT code, r²SCAN single point with Bader charges (7 atoms, 1,024 k-points): 12 s on 16 vCPUs (Intel Xeon)."]}}